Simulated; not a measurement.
{"formula": "Cs2NaGa3F12", "space_group": "R-3m", "property": "effective masses", "method": {"name": "r²SCAN without spin–orbit coupling or phonons, as the bare bands' conductivity masses, averaged over each edge's carriers at 300 K", "program": "The DFT code and BoltzTraP2 26.3.1", "known_error": "We have no test on bands as narrow as its holes', whose masses depend strongly on the functional, and whose real carriers often hop as small polarons, while in our tests the electrons' masses of 12 semiconductors were 8% off HSE06's."}, "notes": ["A carrier's mass is the harmonic mean over directions.", "The distance to the next band is the least at one k-point, among the states within 0.1 eV of the edge.", "Coordinates of k are in the reciprocal axes of the conventional cell.", "The remaining notes are on the crystal's structure and ground state.", "The gap of a halide in r²SCAN is typically 25 to 35% too narrow, by our tests."], "values": {"electron_mass_mₑ": 0.54, "electron_masses_by_direction_mₑ": {"in the ab plane": 0.52, "along c": 0.59}, "electron_density_of_states_mass_mₑ": 0.54, "effective_density_of_conduction_states_at_300_K_per_cm3": 9.8e+18, "conduction_bottom_at": "Γ", "distance_to_the_next_conduction_band_eV": 3.03, "hole_mass_mₑ": 11, "hole_masses_by_direction_mₑ": {"in the ab plane": 20, "along c": 5.6}, "hole_density_of_states_mass_mₑ": 19, "effective_density_of_valence_states_at_300_K_per_cm3": 2.1e+21, "valence_top_at": "zone-boundary point k = (0, 0, 1.5)", "distance_to_the_next_valence_band_eV": 0.0}, "structure": {"cell": {"a": 7.329, "c": 18.196}, "sites": [["Cs", "6c", 0, 0, 0.3777], ["Na", "3a", 0, 0, 0], ["Ga", "9d", 0.5, 0, 0.5], ["F", "18h", 0.1278, 0.8722, 0.1758], ["F", "18h", 0.1514, 0.8486, 0.9333]], "relaxed_in": "r²SCAN", "starting_structure": "a calculated one from the Alexandria database"}, "ground_state": {"method": "r²SCAN", "program": "dft", "energy_above_hull_meV_per_atom": 0, "magnetic_order": "none"}, "notes_on_the_results": {"notes": ["Two bands meet at the valence top, to within 5 meV."]}, "run_times": {"this_property": ["r²SCAN single point with band energies (18 atoms, 50 k-points, bands at 32 k-points): 26 s on 4 vCPUs (Intel Xeon).", "r²SCAN single point with band energies, 4 runs (18 atoms, 50 k-points): from 14 s (bands at 127 k-points) to 36 s (bands at 320 k-points) on 16 vCPUs (Intel Xeon), summing to 96 s.", "BoltzTraP2, band interpolation and Boltzmann transport (18 atoms, 12 bands, 304 irreducible k-points): 6 s on 4 vCPUs (Intel Xeon).", "Together these used 28 vCPU-minutes."]}}